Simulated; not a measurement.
{"step": "Ru(acac)2* → Ru(acac)* + acac*", "covered_by": "Al*, 12 in the cell, or 7.4 a nm²", "abbreviations": {"acac": "acetylacetonate, C5H7O2"}, "face": "RuAl(100)", "about": "Part of a network of reactions for the thermal atomic layer deposition of RuAl on itself. The slab was cut from the crystal at rev-vdW-DF2's lattice (a = 2.993 Å), and is 8.8 Å thick, with its lowest 57% of atoms held and Al outermost. In rev-vdW-DF2 it had the lowest surface energy of 8 endings of 5 low-index faces that aren't polar, each in its smallest cell, at chemical potentials midway between those of the film's equilibria with its two neighbouring solids. In rev-vdW-DF2's tests of this slab with Cl, CO and an adatom, a finer k-mesh than the energies' moved an energy of adsorption by up to 0.02 eV (0.9%), a wider cell (where the site was the same) by 0.02 eV (0.9%), and more held layers by 0.02 eV (1.2%), where the percentages are of those energies' mean size.", "method": "Plane-wave PAW DFT in our DFT code. rev-vdW-DF2 made the structures and vibrations, from starts that learned potentials proposed, and r²SCAN+rVV10, optB88-vdW and RPBE are single points on those structures. optB88-vdW is close kin to rev-vdW-DF2, so their agreement shows little. RPBE has no dispersion, so it binds large fragments too weakly, to the slab and to each other. A star marks what is adsorbed. Energies are electronic, with no zero-point energy unless they say so. PET-MAD ran with D3 dispersion. The slab is Al72Ru54, with its lowest 72 atoms held, in a cell of 1.61 nm² by 30 Å, with a dipole correction. Its k-mesh is 2×2 shifted for structures and 3×3 for energies, which are extrapolated from a Gaussian smearing of 0.2 eV. Each energy had a search for lower electronic states. rev-vdW-DF2's also tested for a magnet, and the other methods have spin only where it found one. In a bond or a structure the slab's atoms are marked (s) and the layer's (l), and z is from the slab's highest atom under the layer alone. Atoms count as bonded within 1.22 times the sum of their covalent radii plus 0.1 Å, and hollows of different stacking aren't told apart. Wavenumbers are with the slab held still, so by the reduced mass the stretch of a bond to one of its atoms is too low, by up to about half where that atom is much the lighter. The layer is held still too, so the stretch of a heavy atom's bond to one of its light atoms can be several times too low. The layer serves as the surface. Its atoms stay near their places in the lowest arrangement found in which all touch the slab, and none of the slab's moves by over about 1.8 Å. Each energy is taken against that layer alone. Whatever the equation names is added to the whole layer. Whether such a layer would form, or last at a process's temperature, isn't tested here. Each reactant and product is at its lowest found, in a cell of its own with the whole layer.", "the_layer_alone_in_rev-vdW-DF2": {"copies_by_their_bonds": {"Al to 4 Al and 1 Ru": 12}, "contacts_of_bonding_length_between_copies": {"Al–Al": 18}}, "search": "The learned potential PET-MAD began 32 scans, and refined the lowest. DFT tried 1 of its lowest paths, and a lower one may exist. Moves between sites are taken to be faster than the step.", "known_errors": ["Against 15 barriers of small molecules on Ru, Rh, Ir and NiAl, derived from measurements (three are those of functionals that match molecular beams, one of them RPBE), the mean absolute error was 0.41 eV (46% of the mean size) in rev-vdW-DF2, 0.50 (55%) in r²SCAN+rVV10, 0.35 (39%) in optB88-vdW and 0.16 (18%) in RPBE. On average rev-vdW-DF2 put the 7 from the gas 0.56 eV (77%) too low, the 5 splittings on the surface 0.29 eV (31%) too low and the 3 recombinations 0.28 eV (22%) too high. In rev-vdW-DF2, 29 differences between them of over 0.2 eV (0.87 on average) were 58% off, and 86% had the right sign. So rev-vdW-DF2 missed our pass mark (0.2 eV and 25%, with differences under 50% off and 85% right in sign). RPBE met it. Trends between faces are barely tested. No measured case had a halogen, a precursor or a large ligand, or was on Mo or a silicide.", "In all 26 whole reactions that were checked against tabulated enthalpies (of metal halides, carbonyls and RuO₄), all four methods put the way from the gaseous precursor to the film too far uphill, by a mean 1.6 to 1.9 eV a molecule (47% to 57% of the mean size). Their spread doesn't show this error, and how it's shared among the steps is unknown.", "That check is of clean faces. Among spectators only two values were checked, water's binding among O on Ru and CO's barrier to burning among O on Rh (with 0.44 of a layer, against the measured 0.5), and the mean absolute error was 0.18 eV (20% of the mean size) in rev-vdW-DF2, 0.33 (37%) in r²SCAN+rVV10, 0.18 (21%) in optB88-vdW and 0.27 (30%) in RPBE. These are too few for a pass.", "A lower arrangement may exist. A fragment that is no step's reactant has seldom had such a start.", "Of 161 random states and tops on covered faces, a search twice as long from another seed found one lower by over 0.1 eV for 29 (18%), by 1.12 eV at most, and only a higher one for 25. It found one for 1 of the 2 that had none.", "In 14 random cases with no spin in the narrower cells, VASP's r²SCAN+rVV10 gave the saddles' heights over their two ends within 0.008 eV of this program's on average (1.0% of their mean size), and 0.04 eV at worst."], "outcome": "The top is a saddle that was converged on DFT's forces, with a negative curvature along its mode. DFT relaxations from its two sides gave the structures before and after it. Those could stop at 0.05 eV/Å, so either may be a shelf and no true minimum.", "top_above_the_reactants_eV": {"covered": {"rev-vdW-DF2": 0.38, "r²SCAN+rVV10": 0.45, "optB88-vdW": 0.38, "RPBE": 0.14, "range": "0.31 eV, 92% of their mean size (0.07 eV without RPBE)"}, "clean": {"rev-vdW-DF2": 0.88, "r²SCAN+rVV10": 0.9, "optB88-vdW": 0.88, "RPBE": 0.66}}, "top_above_the_products_eV": {"covered": {"rev-vdW-DF2": 1.2, "r²SCAN+rVV10": 1.44, "optB88-vdW": 1.36, "RPBE": 1.58, "range": "0.38 eV, 27% of their mean size (0.24 eV without RPBE)"}, "clean": {"rev-vdW-DF2": 0.43, "r²SCAN+rVV10": 0.09, "optB88-vdW": 0.46, "RPBE": 0.54}}, "reaction_energy_eV": {"covered": {"rev-vdW-DF2": -0.82, "r²SCAN+rVV10": -0.99, "optB88-vdW": -0.98, "RPBE": -1.44, "range": "0.62 eV, 59% of their mean size (0.17 eV without RPBE)", "signs": "agree"}, "clean": {"rev-vdW-DF2": 0.44, "r²SCAN+rVV10": 0.81, "optB88-vdW": 0.41, "RPBE": 0.11}}, "rise_of_the_top_from_the_clean_face_eV": {"rev-vdW-DF2": -0.51, "r²SCAN+rVV10": -0.78, "optB88-vdW": -0.46, "RPBE": 0.46, "range": "1.24 eV, 224% of their mean size (0.32 eV without RPBE)", "signs": "differ, but only by RPBE's"}, "rates": {"about": "By transition-state theory, at kT/h over the highest in free energy of the top and the two sides, with no tunnelling, diffusion or count of equivalent paths. Where two fragments meet, a constant is per site, and is to be multiplied by both coverages. The adsorbate's atoms vibrate harmonically on a rigid slab, with imaginary modes and those under 50 cm⁻¹ raised to that, which understates the entropy of what is loosely bound. They leave out the layer's own vibrations and the entropy of its arrangements.", "°C": [200, 300, 400], "forward": {"rev-vdW-DF2_zero_point_change_to_the_top_eV": -0.03, "rev-vdW-DF2_prefactor_over_the_top_at_300_°C_per_s": "4.5e+13", "log10_rate_constant_per_s": {"rev-vdW-DF2": [9.8, 10.6, 11.1], "r²SCAN+rVV10": [9.1, 10.0, 10.6], "optB88-vdW": [9.9, 10.6, 11.1], "RPBE": [12.4, 12.7, 12.9], "range": [3.3, 2.7, 2.3], "range_without_RPBE": [0.8, 0.6, 0.5]}}, "backward": {"rev-vdW-DF2_zero_point_change_to_the_top_eV": -0.07, "rev-vdW-DF2_prefactor_over_the_top_at_300_°C_per_s": "1.2e+13", "log10_rate_constant_per_s": {"rev-vdW-DF2": [1.0, 3.2, 4.7], "r²SCAN+rVV10": [-1.6, 1.0, 2.9], "optB88-vdW": [-0.7, 1.7, 3.5], "RPBE": [-3.1, -0.2, 1.8], "range": [4.1, 3.4, 2.9], "range_without_RPBE": [2.6, 2.2, 1.8]}}}, "in_rev-vdW-DF2": {"apart": {"Ru(acac)2*": "Ru to 5 Al; C to 1 Al (×2); O to 2 Al (×2); O to 3 Al; O to 1 Al", "Ru(acac)*": "Ru to 5 Al; C to 1 Al; O to 2 Al; O to 1 Al", "acac*": "O to 2 Al (×2); C to 1 Al"}, "along_the_path": {"before": {"eV_against_the_top_on_the_structures_mesh": -0.38, "parting_Ru1–C24_Å": 2.25, "bonded": "Ru to 5 Al; C to 1 Al (×2); O to 2 Al (×2); O to 3 Al; O to 1 Al"}, "top": {"eV_against_the_top_on_the_structures_mesh": 0.0, "parting_Ru1–C24_Å": 2.99, "bonded": "Ru to 5 Al and 1 Ru; C to 1 Al; O to 2 Al (×2); O to 3 Al; O to 1 Al"}, "after": {"eV_against_the_top_on_the_structures_mesh": -0.23, "parting_Ru1–C24_Å": 4.21, "bonded": "Ru to 5 Al and 1 Ru; C to 1 Al; O to 2 Al; O to 3 Al; O to 1 Al (×2)"}}, "at_the_top": {"bonds_to_the_slab_Å": {"Ru1–Al(s)": [2.49, 2.51, 2.67, 2.77], "Ru1–Al(l)": [2.57], "Ru1–Ru(s)": [3.08], "C6–Al(l)": [2.0], "O7–Al(l)": [1.83], "O7–Al(s)": [2.01], "O15–Al(l)": [1.94, 2.05], "O15–Al(s)": [2.02], "O21–Al(l)": [1.84], "O29–Al(l)": [1.86, 2.01]}, "own_bonds_Å": {"C2–C6": 1.52, "C6–O7": 1.52, "Ru1–C8": 2.15, "C6–C8": 1.5, "Ru1–C10": 2.22, "C8–C10": 1.42, "C10–C11": 1.5, "C10–O15": 1.46, "C16–C20": 1.5, "C20–O21": 1.31, "C20–C22": 1.39, "C22–C24": 1.41, "C24–C25": 1.49, "C24–O29": 1.39}, "bader_charge_e": -6.04, "bader_charges_e": {"Ru1": -1.56, "C2": 0.02, "C6": -0.2, "O7": -1.42, "C8": -0.12, "C10": 0.24, "C11": 0.04, "O15": -1.54, "C16": 0.03, "C20": 0.66, "O21": -1.33, "C22": -0.03, "C24": 0.43, "C25": 0.02, "O29": -1.44}, "work_function_eV": {"the_layer_alone": 4.26, "with_it": 3.53}, "wavenumbers_cm-1": "168i 57 63 111 126 132 134 144 152 156 161 178 184 187 200 224 228 235 237 249 268 277 285 308 316 364 414 424 433 468 497 519 550 558 579 588 636 714 742 765 807 839 907 923 975 977 982 999 999 1005 1008 1042 1107 1121 1130 1210 1224 1294 1344 1349 1350 1354 1367 1392 1401 1408 1412 1415 1421 1428 1434 1447 1512 2878 2883 2897 2930 2950 2963 2976 2978 2986 2997 3015 3028 3038 3078", "structure_Å": "Ru1 0.00 0.00 1.66; C2 1.41 3.26 4.24; H3 0.45 3.25 4.79; H4 1.68 4.31 4.04; H5 2.18 2.84 4.90; C6 1.32 2.44 2.97; O7 0.22 3.02 2.11; C8 1.03 0.99 3.27; H9 0.49 0.76 4.19; C10 1.90 -0.04 2.82; C11 2.27 -1.26 3.61; H12 1.42 -1.55 4.24; H13 3.14 -1.04 4.26; H14 2.53 -2.11 2.96; O15 3.00 0.44 1.98; C16 -1.06 -2.68 6.07; H17 -0.14 -3.26 5.86; H18 -1.84 -3.42 6.31; H19 -0.89 -2.04 6.95; C20 -1.45 -1.89 4.86; O21 -1.60 -2.58 3.76; C22 -1.59 -0.51 4.88; H23 -1.27 0.04 5.77; C24 -2.08 0.25 3.80; C25 -2.24 1.73 3.89; H26 -2.02 2.23 2.94; H27 -1.59 2.14 4.67; H28 -3.29 1.96 4.15; O29 -2.90 -0.40 2.88; Ru(s) 0.31 0.23 -1.39; Al(s) 0.19 2.25 0.25; Al(s) 2.30 0.10 0.11; Al(s) -1.79 0.24 -0.08; Al(s) 0.37 -1.88 0.07; Al(l) -1.75 -1.83 2.08; Al(l) 2.82 2.46 1.64; Al(l) 0.23 4.79 1.65; Al(l) 4.89 0.11 1.71; Al(l) -4.21 0.23 1.71"}}, "notes": ["Ru(acac)2* is bound differently on the clean face (Ru to 2 Al; O to 1 Al (×4)), so the two faces' values are of unlike states.", "Some of the clean face's values are from a cell of another width."], "doubts": ["Some of these results are doubtful; see the notes after them."], "notes_on_the_results": {"doubts": ["Ru(acac)* moves an atom of the slab or the layer by 0.93 Å, so it doesn't simply lie on the face as that was cut."]}, "run_times": ["a search for a fragment's layers with the learned potential PET-MAD (162 atoms): 1,801 s on 16 vCPUs (AMD EPYC).", "anneals by molecular dynamics, and relaxations with a learned potential, and not DFT (138 atoms): 118 s on one shared H100.", "relaxations with a learned potential, and not DFT (138 atoms): 2 s on one shared H100.", "rev-vdW-DF2 relaxation of a slab in our DFT code, 4 runs (138 atoms): 104 to 131 s each on 16 vCPUs (Intel Xeon).", "rev-vdW-DF2 single point on a slab in our DFT code, with a search for lower electronic states, 4 runs (138 to 167 atoms): 49 to 1,065 s each on 16 vCPUs (AMD EPYC, Intel Xeon).", "a search for a fragment's poses with the learned potential PET-MAD (167 atoms): 1,867 s on 16 vCPUs (AMD EPYC).", "a search for a step's saddles with the learned potential PET-MAD (167 atoms): 3,306 s on 16 vCPUs (Intel Xeon).", "rev-vdW-DF2 search for a saddle and its ends in our DFT code, with the learned potential PET-MAD choosing the steps (167 atoms): 1,234 s on 16 vCPUs (Intel Xeon).", "r²SCAN+rVV10 single point on a slab in our DFT code, with a search for lower electronic states, 2 runs (138 to 167 atoms): 397 to 455 s each on 16 vCPUs (Intel Xeon).", "optB88-vdW single point on a slab in our DFT code, with a search for lower electronic states, 2 runs (138 to 167 atoms): 114 to 183 s each on 16 vCPUs (Intel Xeon).", "RPBE single point on a slab in our DFT code, with a search for lower electronic states, 2 runs (138 to 167 atoms): 153 to 171 s each on 16 vCPUs (Intel Xeon).", "rev-vdW-DF2 force constants of an adsorbate by finite differences in our DFT code, 5 runs (167 atoms): 1,514 to 4,036 s each on 16 vCPUs (Intel Xeon)."]}